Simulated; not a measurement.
{"formula": "RbOH", "space_group": "Cmc2_1", "property": "surface energy and band edges", "of": {"face": "(1 1 0)", "termination": "H, with O at 0.25 Å beneath it as cut"}, "method": {"name": "r²SCAN on a slab, with HSE06 for the band edges that are marked so", "program": "dft", "known_error": "In our tests on ten faces, ionisation energies were on average 0.4 eV off in HSE06 and 0.8 in r²SCAN, and up to 1.1 and 1.7 too low (MgO), and seven faces' affinities 0.3 and 0.4 eV off on average, and up to 0.9 and 1.2; the surface energy is untested."}, "notes": ["The band edges are the crystal's own, and leave out the face's states in the gap.", "The slab is bare and stoichiometric. A learned potential (PET-OMat) chose its cut and starting positions, from which r²SCAN relaxed it, with its middle held. A reconstruction may have been missed.", "The remaining notes are on the crystal's structure and ground state.", "The gap in r²SCAN is typically 20 to 30% too narrow, by our tests."], "caution": "Some of these results are doubtful; see the notes after them.", "structure": {"cell": {"a": 4.121, "b": 10.845, "c": 4.217}, "sites": [["Rb", "4a", 0, 0.1381, 0], ["O", "4a", 0, 0.3995, 0.0232], ["H", "4a", 0, 0.4656, 0.8678]], "relaxed_in": "r²SCAN", "starting_structure": "a calculated one from the Materials Project", "slab": {"atoms": 36, "thickness_A": 23.1, "surface_cell": {"a": 4.22, "b": 5.8, "gamma": 90.0}}}, "values": {"surface_energy_J_per_m2": 0.27, "ionisation_energy_eV": 4.63, "electron_affinity_eV": 0.3, "ionisation_energy_hse06_eV": 5.42, "electron_affinity_hse06_eV": 0.1, "gap_at_face_eV": 3.73, "filled_surface_states_above_valence_top_eV": 0.16, "empty_surface_states_below_conduction_bottom_eV": 0.45, "tensile_surface_stress_averaged_over_directions_N_per_m": 0.1, "outer_atoms_move_out_from_slab_middle_A": {"H": 0.35}}, "ground_state": {"method": "r²SCAN", "program": "dft", "energy_above_hull_meV_per_atom": 0, "magnetic_order": "none"}, "notes_on_the_results": {"notes": ["The lowest of the face's empty states lies only 0.75 eV under the vacuum level, and so may reach well outside the face.", "The cut breaks 16.4 Rb–O (2.91 to 3.05 Å) bonds per nm², besides 8.2 Rb–O (3.31 Å) contacts and 8.2 H···O (2.06 Å) hydrogen bonds, for the two new faces together."]}, "run_times": {"this_property": ["The learned potential PET-OMat, first guess at the structure, which DFT may not use (6 atoms): 7 s on 4 vCPUs (Intel Xeon).", "The learned potential PET-OMat, screening and relaxations of candidate slabs, 3 runs (at most 128 atoms): from 70 s (1 face) to 2.5 min (12 faces) on 16 vCPUs, summing to 5.2 min.", "r²SCAN relaxation in a fixed cell (18 atoms, 16 k-points, cell with vacuum, 4 steps): 15 s on 4 vCPUs (AMD EPYC).", "r²SCAN relaxation in a fixed cell, 5 runs (cell with vacuum): from 11 s (24 atoms, 16 k-points, 4 steps) to 18 s (42 atoms, 8 k-points, 5 steps) on 16 vCPUs (AMD EPYC), summing to 69 s.", "r²SCAN single point, 10 runs: from 5 s (6 atoms, 5×5×5 k-mesh) to 32 s (24 atoms, 25 k-points, cell with vacuum) on 4 vCPUs (AMD EPYC), summing to 2.5 min.", "r²SCAN single point, 2 runs (cell with vacuum): 14 s (36 atoms, 20 k-points) and 17 s (42 atoms, 15 k-points) on 16 vCPUs (AMD EPYC).", "r²SCAN single point with band energies, 3 runs (cell with vacuum): from 16 s (24 atoms, 25 k-points, bands at 39 k-points) to 39 s (42 atoms, 15 k-points, bands at 26 k-points) on 16 vCPUs (AMD EPYC), summing to 74 s.", "r²SCAN single point with band energies, 2 runs (6 atoms, bands at 1 k-point): 4 s (75 k-points) and 5 s (72 k-points) on 4 vCPUs (AMD EPYC).", "HSE06 single point with band energies (6 atoms, 75 k-points, bands at 3 k-points): 6 s on 16 vCPUs (AMD EPYC).", "HSE06 single point, 3 runs (cell with vacuum): from 10 s (18 atoms, 9 k-points) to 24 s (30 atoms, 6 k-points) on 16 vCPUs (AMD EPYC), summing to 54 s.", "Together these used 2.6 vCPU-hours.", "These runs were for 3 cuts of its faces together."]}}